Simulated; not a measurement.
{"formula": "BaMg2GaGe", "space_group": "I4mm", "property": "optical response and colour of a metal", "method": {"name": "r²SCAN", "program": "dft", "known_error": "In our tests on 21 metals, its reflectance near 633 nm missed the measured one by 4 percentage points in the median, but by 19 to 28 in copper, TiN and AuAl₂, and in an earlier test by 38 in VN."}, "notes": ["The spectrum is that of independent particles, without local fields or spin–orbit coupling. The free electrons' damping isn't calculated, but taken as 0.1 eV. The transitions between bands are smeared by 0.1 eV, and their lifetimes, which would smooth peaks and dips, are left out.", "A reflectance is a flat surface's at normal incidence, and the colour is that of its mirror reflection in daylight. They and ε are means over polarisations. The film is free-standing and has that mean ε, and the sunlight is AM1.5G. The sphere is far smaller than the wavelength, and a value for a range is a mean over photon energy. The dip is the lowest clear local minimum from 390 to 750 nm, and its place is only rough.", "The lowest plasmon is taken as the first energy at which ε₁ rises through zero with an ε₂ under 2, or under 5 if that zero is sharp. The strongest peak of energy loss can lie far higher. Over 8 eV ε₁ often grazes zero, so the plasmon can be many eV wide, and another zero could have counted. Its energy hasn't been tested against measurement."], "structure": {"cell": {"a": 4.653, "c": 11.64}, "sites": [["Ba", "2a", 0, 0, 0], ["Mg", "4b", 0, 0.5, 0.2467], ["Ga", "2a", 0, 0, 0.3859], ["Ge", "2a", 0, 0, 0.6084]], "relaxed_in": "r²SCAN", "starting_structure": "a calculated one from the Open Quantum Materials Database"}, "values": {"unscreened_plasma_energy_of_free_electrons_eV": 3.69, "least_unscreened_plasma_energy_over_polarisations_eV": 2.8, "polarisation_of_plasmon_and_onset": "across c", "lowest_plasmon_eV": 11.73, "interband_onset_eV": null, "reflectance_percent": {"450 nm": 48, "550 nm": 46, "633 nm": 52, "650 nm": 53}, "permittivity_at_633_nm": {"ε1": -0.42, "ε2": 17}, "dip_in_reflectance": {"wavelength_nm": 510, "reflectance_percent": 43}, "interband_ε2": {"0.5 eV": 10, "0.75 eV": 11, "1 eV": 19, "1.25 eV": 21, "1.5 eV": 21, "2 eV": 16, "3 eV": 13, "5 eV": 5.5}, "plasmonic_quality_−ε1/ε2_at_633_nm": 0.02, "colour_CIELAB": {"L*": 74, "a*": 6, "b*": 0, "C*": 6}, "sunlight_absorbed_by_an_opaque_piece_percent": 49, "daylight_through_a_10_nm_film_percent": 31, "width_of_hyperbolic_range_eV": 0.21, "absorption_of_a_small_sphere_in_water_um2_per_um3": {"400 to 700 nm": 16, "700 to 1350 nm": 6.1}, "mean_interband_ε2_from_800_to_2500_nm": 17}, "ground_state": {"method": "r²SCAN", "program": "dft", "energy_above_hull_meV_per_atom": 0, "magnetic_order": "none"}, "notes_on_the_results": {"notes": ["The free electrons' plasma energy is 3.69 eV (4.1 across c and 2.8 along c). The plasmon is given for light polarised across c, where the crystal conducts best. That polarisation's ε₁ first rises through zero at 1.01 eV, but with an ε₂ of 9.4 that is too damped to count as a plasmon. The lowest zero that is sharp, or has little loss, is the plasmon at 11.73 eV.", "Up to 8 eV, the mean ε₂ of the transitions between bands has local peaks of 22 at 1.2 eV and 15 at 2.7 eV. For light polarised across c, the ε₂ of the transitions between bands is already over 1 at 0.3 eV, the lowest energy that is looked at, so no onset is given. A clear window, in which it stays under 1 just above the plasmon, is looked for only where the plasmon lies under 5 eV.", "At 633 nm, by axis, ε is 1.7 + 16i across c and −4.6 + 20i along c. Depending on the polarisation, it reflects 49% across c and 58% along c, a contrast of 10 points by the unrounded values.", "The absorption of a small sphere of it in water has no strong, clear peak between 0.5 and 5 eV, but rises to 98 μm² per μm³ by 5 eV. The sphere's plasmon needs ε₁ near −3.5 and a small ε₂.", "From 0.57 eV to 0.78 eV the crystal is hyperbolic: ε₁ is negative for one polarisation and positive for another, and in both larger in size than ε₂. The loss matters least at 0.64 eV, where ε is −24 + 16i across c and 22 + 15i along c. Its lower end is set by the positive ε₁, and just beyond it ε is 15 + 15i along c. Its upper end is set by the negative ε₁, and just beyond it ε is −11 + 11i across c."]}, "run_times": {"this_property": ["r²SCAN single point with independent-particle optics (5 atoms, 512 k-points, 41 empty bands, k·p interpolation between the k-points): 3.8 min on 4 vCPUs (AMD EPYC)."]}}